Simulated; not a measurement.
{"film": "Ni2Al3", "face": "Ni₂Al₃(10-11)", "precursor": "Ni(PF3)4", "co_reactants": ["Al(N(CH3)2)3", "H2"], "about": "A calculated cycle of thermal atomic layer deposition (ALD), in growth on one face of the film itself, so it says nothing of nucleation on another material. Its values are calculated, and use a measurement only where they say so. The precursor and the process may never have been tried, and volatility wasn't calculated. * marks an adsorbed species, (g) a gas and (s) a solid. Formulas show which atoms are joined, and no multiple bonds.", "caveat": "In rev-vdW-DF2's tests of this slab with Cl, CO and an adatom, a finer k-mesh than the energies' moved an energy of adsorption by up to 0.01 eV (0.9%), a wider cell (where the site was the same) by 0.01 eV (0.9%), and more held layers by 0.04 eV (2.9%), where the percentages are of those energies' mean size.", "series": ["Thermal ALD on Ni₂Al₃(10-11) with Al(N(CH3)2)3 and then H2, in which the metal's precursor changes", "Thermal ALD on Ni₂Al₃(10-11) from Ni(PF3)4, in which the co-reactant changes", "Thermal ALD from Ni(PF3)4 and Al(N(CH3)2)3 and then H2, in which the film or its face changes"], "conditions": "Ni(PF3)4 at 10 Pa for 2 s, then Al(N(CH3)2)3 at 100 Pa for 10 s, then H2 at 100 Pa for 10 s, each followed by 5 s in vacuum. Single Al(N(CH3)2)3 units are in equilibrium with larger molecules, which are taken to land as such units with no barrier.", "method": {"slab": "The slab was cut from the crystal at rev-vdW-DF2's lattice (a = 4.023, c = 4.895 Å), and is 8.5 Å thick, with its lowest 56% of atoms held and Al outermost. In rev-vdW-DF2 it had the lowest surface energy of 27 endings of 9 low-index faces that aren't polar, each in its smallest cell, at chemical potentials midway between those of the film's equilibria with its two neighbouring solids.", "dft": "Plane-wave PAW DFT in our DFT code. Each adsorbed fragment and each step was calculated alone on a slab about 11 to 14 Å wide. Learned potentials proposed poses and paths, and rev-vdW-DF2 gave the structures and the adsorbates' harmonic vibrations. r²SCAN+rVV10, optB88-vdW and RPBE are single points on those. optB88-vdW is close kin to rev-vdW-DF2, so their agreement shows little. RPBE has no dispersion, and can leave a molecule unbound on those structures, which acts as a false barrier to its landing, so its kinetics means little for bulky precursors.", "network": "The steps were listed by rule: the loss of each ligand, the scissions of small fragments, chosen transfers of H and of ligands, and the ways to volatile products. A step outside that list may be faster. A metal complex or silane that any of our cycles doses is taken only in the pose in which it lands, even where a step makes it on the face. Some have a form that is lower by 0.2 to about 2 eV, so such a step can be far too slow. A larger ligand breaks down only by the one or two routes that a rough search with the learned potential PET-MAD found easiest, and takes H in one order. That choice matters: for one Ru precursor, adding other cycles' carbon fragments cut the growth 7 to 600 times, and the precursor's own deposition thousands of times. The co-reactant by itself runs on all this cycle's steps, which depend on the precursor's ligands, so its own deposit, and whether growth counts as self-limited, can differ greatly between cycles on one face.", "rates": "Harmonic transition-state theory, on the adsorbates' own modes less a saddle's lowest, with those under 50 cm⁻¹ raised to that, and ideal gases with their full entropy. There's no tunnelling, and equivalent paths count once. Diffusion and a molecule's landing in its adsorbed state are assumed to have no barrier. An atom joins or leaves a solid, with no barrier, as a bare adatom. On a flat face a lone one usually lies well above the solid, so the last ligand may leave more easily at a real step or island. A metal atom can also do so with one of the face's O, as at a kink, and in a further run with one halogen. Either can give etching, which may or may not be real. Where DFT's layers of a compound film's own elements, or of Al or Zn, gather into islands, atoms also pass straight between those and the solids, which can speed etching as well as growth, though a step's values are a lone adatom's. Other atoms first have to leave theirs.", "simulation": "Our own mean-field rate equations, with 15 sites a nm² and nothing fitted to measurements, ran from the clean face for up to 100 cycles. Residues can go on building up for thousands, so even a growth that isn't marked as still changing may later fall, or stop. By-products never return, one with a metal, Si or B but no C or H leaves no faster than its vapour pressure in that functional allows (where it isn't also a reactant, and the calculated solids and 100 Pa of O2 can make it up; RPBE's is often many powers of ten above the others', and can give false etching), and the face keeps its structure. In a cycle, residues stay on top and block the face, and a solid that their chemical potentials favour is only noted. The precursor was also run by itself, on the steps that all its cycles on this face share, and once more with its metal's carbides, nitrides, oxides and phosphides free to grow and one atomic layer of the film within reach. Any carbon of its own can also become graphite, with no barrier, in a third such run, and in no other. In those three its own O, and its N except on a nitride, are crowded as its other fragments are. No other solid has a surface of its own, so the model can miss the growth of an oxide that ends a real window. The cycles ended sooner only where they repeated exactly, or were very slow to integrate. Any others are marked as still changing if their deposit varied by over 5% plus 0.005 atoms a nm² in the last 30, unless they swing. A swing's mean can depend on the time steps. The metal and each calculated compound of the film's two elements can grow, with no barrier to nucleation or to mixing, though a bare metal atom reaches a compound only through its pure solid, and one atomic layer of the earlier film can react in each cycle, or in the whole of a reactant's run by itself. Many windows rest on that depth. Bare foreign adatoms that are under 1e-20 a site name no solid, unless the face also holds islands of them, or bare carbon chains.", "crowding": "A fragment's binding weakens as in DFT's layers of it, or of one with the same two or more atoms other than H, and steeply beyond the densest, which a small cell can make too sharp for a large ligand. Any other, and NH3, is raised by the layer's spreading pressure times its van der Waals footprint, and if it's volatile by at most its binding. Any attraction in DFT's layers is left out, unless single atoms gather into islands. A gas with a calculated vapour pressure counts as volatile above 1e-4 Pa, a sharp switch that can itself start or stop the growth. Only this cycle's own layers lend their curves, so another cycle on this face may crowd the same fragment differently. A molecule that may lie on top of the layer takes almost no room, so one that evaporates slowly can pile up past a layer. A metal complex's saddle is raised as its reactants are, and any other by the mean of its two sides. There are no hydrogen bonds between unlike species, so NH3 and H2O are hindered too much. In 5678 of our rev-vdW-DF2 calculations of a fragment or a saddle in a layer of another, made after this rule was chosen, the mean rise was 0.52 eV, and 0.80 eV by this rule, whose mean error was 0.50 eV (77% of the rises' mean size). 40% of those layers were of O, CO, Cl or F, and 75% on pure metals. A full layer can jam, since a step's products need their whole size in it, which can give a false lack of growth. Growth can be very sensitive to those sizes: making one residue 7% smaller cut one cycle's a hundredfold, and giving fragments that differ only in H their own sizes, in place of one, moved some onsets by over 200 K, in several functionals alike. The model also assumes that H crowds only H, that bare metal atoms crowd only each other, that a co-reactant's own O, N, halogen, Si, B, Al or Zn species crowd only each other (but for O beside a halide or oxide precursor), and that all the rest crowd each other. In DFT's layers those groups do crowd each other. The assumption stands in for a real layer's defects and for reactions on top of it, so the groups' amounts can add up to more than a real face holds. One further run has a single group. Where a layer was calculated in two cells, and its lone fragment binds more strongly in the wider one than in the narrower, that gain is left out, as is any smaller repulsion."}, "checks_against_measurements": ["This model missed our pass mark against published processes (70% of each outcome right, and temperatures within 50 K, better than guessing their median and 75% in order). So did an earlier version, whose cases guided its changes. It ran at its own doses, on flat faces, and is fitted to no case, but wasn't built blind to any. Growth counted, self-limited or not, at any temperature that the paper tried, unless one foreign solid stayed favoured. The figures are rev-vdW-DF2's. Its new cases are too few for a pass. Of 6 processes that grew the metal, it grew it in 3, but all of those are just old cases with one more dose. In 6 that grew an oxide or a nitride, it grew no metal, but nothing else either. For 7 precursors, its temperatures of decomposition were a mean 219 K from the published ones (42% of the absolute temperature; +162 K with its sign), or 120 K (23%; +40 K) if their carbon can become graphite, against 85 K for guessing their median. Many of the published ones are only upper bounds, and one is disputed. On the old cases, which are no test of the changes, it grew the metal in 19 of the 24 that did (RPBE in 4, and rev-vdW-DF2 in 2 if every adsorbate crowds every other), and wrongly in 3 of the 11 that didn't. It was off by 78 K (16%; +58 K) in 18 lowest reported temperatures of growth, against 47 K for guessing, and by 267 K (50%; +255 K) in 8 of decomposition, or 126 K (24%; +37 K) with graphite, against 86 K. Temperatures outside 50 to 650 °C count as those ends, and without graphite 9 of the 15 precursors didn't decompose below 650 °C. Most of the processes that grew the metal burn the ligands of Ru, Rh or Ir, and none confirms the model's growth from a chloride, or of a silicide or an aluminide.", "The model also missed our pass mark on published processes for Co, Cu, Ni, Pt, W and four nitrides, with no silicide or aluminide among them. They were listed beforehand, but the model was then changed after runs on closely related cycles, and a few weren't calculated. In rev-vdW-DF2 it grew the metal in 13 of 15 that did (7 if every adsorbate crowds every other, and 4 in RPBE), though two of those were only a Cu precursor's own decomposition. The count stayed at 13 until more of nitrogen's steps were added, which made it 14, but that came after these results had been seen, so the gain is no test. It grew the metal in just 2 of 12 more that had been set aside as poorer tests. It grew a conducting nitride in 2 of 10 that did, and only from 450 °C. Of 28 that gave an oxide, another nitride or nothing, it wrongly grew the conductor in 11 (4 with that crowding), and nothing in 14. With O₂ or O₃ as the only co-reactant, all 12 processes of Co, Cu, Ni and W really gave oxides, but it gave the metal in 7. It was off by a mean 122 K (23% of the absolute temperature; +89 K with its sign) in 11 lowest reported temperatures of growth, most of all on the nitrides, against 79 K for guessing their median. In 11 temperatures of decomposition, many only bounds and none on Cu or Ni, it was off by 264 K (51%; +264 K), or 135 K (26%; +84 K) with graphite, against 66 K. Those figures count as 650 °C the 2 that didn't grow below that, and the 7 that didn't decompose (1 with graphite).", "Against the tabulated enthalpies of 26 whole reactions of 12 precursors (halides, carbonyls and RuO₄), for each molecule of precursor, the mean absolute error was 1.57 eV (47% of the mean size) in rev-vdW-DF2, 1.59 (47%) in r²SCAN+rVV10, 1.94 (57%) in optB88-vdW and 1.76 (52%) in RPBE. Every one was too far uphill in every method, so the methods' spread doesn't show this error. VASP repeated three of them in all but RPBE, and was a further 0.05 to 0.36 eV uphill (2% to 13% of the error). In rev-vdW-DF2, 93 differences between them of over 0.3 eV (5.1 on average) were 15% off, and 95% had the right sign. So rev-vdW-DF2 missed our pass mark (0.5 eV and 15%). For 3 that burn two precursors' ligands, the mean absolute error was 5.53 eV (8.9% of the mean size) in rev-vdW-DF2, 4.46 (7.1%) in r²SCAN+rVV10, 5.67 (9.1%) in optB88-vdW and 4.88 (7.8%) in RPBE. So rev-vdW-DF2 missed our pass mark (the same).", "Against 15 barriers of small molecules on Ru, Rh, Ir and NiAl, derived from measurements (three are those of functionals that match molecular beams, one of them RPBE), the mean absolute error was 0.41 eV (46% of the mean size) in rev-vdW-DF2, 0.50 (55%) in r²SCAN+rVV10, 0.35 (39%) in optB88-vdW and 0.16 (18%) in RPBE. On average rev-vdW-DF2 put the 7 from the gas 0.56 eV (77%) too low, the 5 splittings on the surface 0.29 eV (31%) too low and the 3 recombinations 0.28 eV (22%) too high. In rev-vdW-DF2, 29 differences between them of over 0.2 eV (0.87 on average) were 58% off, and 86% had the right sign. So rev-vdW-DF2 missed our pass mark (0.2 eV and 25%, with differences under 50% off and 85% right in sign). RPBE met it. Trends between faces are barely tested. No measured case had a halogen, a precursor or a large ligand, or was on Mo or a silicide.", "Against 9 binding energies of H, O and small molecules on Ru, Rh and Ir, derived from measurements, the mean absolute error was 0.33 eV (29% of the mean size) in rev-vdW-DF2, 0.49 (43%) in r²SCAN+rVV10, 0.33 (29%) in optB88-vdW and 0.29 (25%) in RPBE. In rev-vdW-DF2, all of them were too strong. RPBE's error is mostly that of NH₃ and two alkanes, which it binds too weakly or not at all. In rev-vdW-DF2, 7 differences between them of over 0.2 eV (0.61 on average) were 25% off, and 100% had the right sign. So rev-vdW-DF2 missed our pass mark (0.2 eV and 25%, with differences under 50% off and 85% right in sign). Trends between faces are barely tested. No measured case had a halogen, a precursor or a large ligand, or was on Mo or a compound."], "this_network": {"fragments": 75, "steps": {"with a saddle": 104, "with no saddle on their lowest proposed path": 3, "with an estimated top": 2, "dropped, since a fragment of theirs falls apart by itself": 1}, "layers": 18}, "how_steps_are_given": "Each functional's list is the reaction energy and the barrier (electronic, in eV), and log10 of the rate constant per second at 200, 300 and 400 °C. All are for the bare face, and count from reactants that lie apart, so crowding changes them. A rate is the constant times each reactant's coverage, and a landing's is for one site at its dose's pressure. The bonds and the prefactor are rev-vdW-DF2's, and the prefactor goes with the electronic barrier at 300 °C. The lists of fastest steps rank only scissions, chosen transfers and desorption, and not additions or most other reverse steps, which may be faster.", "cycle": {"simulation": "rev-vdW-DF2's at 400 °C", "outcome": "the cycles deposit an excess of the co-reactant's metal, with solid C favoured; the co-reactant by itself, from the clean face, goes on depositing its own metal", "route": "A closed route for one unit of film, which doesn't run at any useful rate. It's pieced together from the commonest steps in any of that simulation's cycles, with a preference for taking up a co-reactant and for ordinary by-products. On balance this route takes up no H2.", "net": {"reaction": "2 Ni(PF3)4(g) + 3/2 [Al(N(CH3)2)3]2(g) → Ni2Al3(s) + 8 PF3(g) + 9 CH3NCH2(g) + 9/2 H2(g)", "electronic energy, and free energy at 200, 300 and 400 °C with each gas at 1 bar, in eV": {"rev-vdW-DF2": [16.58, 0.84, -1.97, -4.78], "r²SCAN+rVV10": [19.56, 3.82, 1.01, -1.8], "optB88-vdW": [17.16, 1.42, -1.4, -4.2], "RPBE": [11.7, -4.03, -6.85, -9.65]}, "agreement": "The functionals disagree on the sign at 300 °C, where they differ by up to 7.86 eV, or 280% of its mean size.", "by_other_methods": {"about": "Enthalpy at 298 K, partly from measurement. The gases and the solid's free atoms are in each method, in Gaussians, with rev-vdW-DF2's vibrations. The atoms condense by their elements' measured enthalpies of sublimation (CRC Handbook, 2000), and a compound forms from its elements in rev-vdW-DF2. It has no spin–orbit coupling, whose lowering of a heavy atom would put deposition further downhill. No rate or simulation uses it. Against the tabulated enthalpies of 12 reductions of gaseous halides and oxides by H₂, the mean absolute error was 0.46 eV (20% of the mean size) in ωB97M-V, 0.55 (23%) in ωB97M(2) and 0.35 (15%) in CCSD(T). So ωB97M-V missed our pass mark (0.5 eV and 15%). On the 26 reactions by which the slabs' methods were checked, the mean absolute error was 0.72 eV (21% of the mean size) in ωB97M-V, 0.85 (25%) in ωB97M(2) and 0.32 (9.4%) in CCSD(T). On the 3 that burn ligands, the mean absolute error was 1.68 eV (2.7% of the mean size) in ωB97M-V, 1.68 (2.7%) in ωB97M(2) and 0.32 (2.1%) in CCSD(T) (on the 1 that gave a value). No scored case had Rh or Ir. The double hybrid ωB97M(2) can break down on Ni and Co complexes: it gives 4.0 eV for Ni(CO)4 → Ni + 4 CO, over twice CCSD(T)'s 1.9. No scored case had Co.", "enthalpy_at_25_°C_eV": {"ωB97M-V": 14.87, "ωB97M(2)": 20.09}}}, "doses": [{"dose": "Ni(PF3)4", "sum": "3 Al(s) + 2 Ni(PF3)4(g) → Ni2Al3(s) + 8 PF3(g)", "steps": [{"step": "Ni(PF3)4(g) → Ni(PF3)4*", "times": "2", "rev-vdW-DF2": [-0.5, 0.0, 3.6, 3.6, 3.3], "r²SCAN+rVV10": [-0.57, 0.0, 3.6, 3.6, 3.5], "optB88-vdW": [-0.68, 0.0, 3.6, 3.6, 3.5], "RPBE": [0.2, 0.2, -3.0, -2.4, -2.0]}, {"step": "Ni(PF3)4* → Ni(PF3)3* + PF3*", "times": "2", "note": "Its top isn't a converged saddle, but is held where a learned potential's was.", "rev-vdW-DF2": [-2.36, 5.4, 6.7, 7.6], "r²SCAN+rVV10": [-2.32, 3.2, 4.9, 6.1], "optB88-vdW": [-2.4, 0.68, 6.4, 7.5, 8.3], "RPBE": [-1.64, 1.47, -2.0, 0.6, 2.4], "log10_prefactor": 13.5}, {"step": "Ni(PF3)3* → Ni(PF3)2* + PF3*", "times": "2", "note": "Its lowest proposed path had no saddle. Any further barrier is the height of a pose on that path over the lowest one.", "rev-vdW-DF2": [-2.0, 0.03, 12.8, 12.9, 13.0], "r²SCAN+rVV10": [-2.06, 0.0, 13.0, 13.1, 13.1], "optB88-vdW": [-2.03, 0.05, 12.5, 12.7, 12.8], "RPBE": [-1.81, 0.2, 11.0, 11.4, 11.7], "log10_prefactor": 13.2}, {"step": "Ni(PF3)2* → Ni(PF3)* + PF3*", "times": "2", "rev-vdW-DF2": [-0.39, 1.09, 1.4, 3.4, 4.8], "r²SCAN+rVV10": [-0.04, 1.28, -0.7, 1.7, 3.4], "optB88-vdW": [-0.48, 1.08, 1.4, 3.4, 4.8], "RPBE": [-0.28, 1.17, 0.5, 2.6, 4.1], "bonds_at_the_saddle": "Ni–P 2.61 Å", "log10_prefactor": 12.9}, {"step": "Ni(PF3)* → Ni* + PF3*", "times": "2", "rev-vdW-DF2": [-0.16, 0.94, 3.2, 4.9, 6.1], "r²SCAN+rVV10": [0.12, 1.12, 1.4, 3.4, 4.8], "optB88-vdW": [-0.28, 0.9, 3.7, 5.3, 6.5], "RPBE": [0.01, 0.95, 3.1, 4.9, 6.1], "bonds_at_the_saddle": "Ni–P 2.98 Å", "log10_prefactor": 13.2}, {"step": "PF3* → PF3(g)", "times": "8", "rev-vdW-DF2": [1.82, 1.82, -2.6, 0.6, 2.9], "r²SCAN+rVV10": [1.93, 1.93, -3.8, -0.3, 2.0], "optB88-vdW": [1.91, 1.91, -3.5, -0.1, 2.2], "RPBE": [1.19, 1.19, 4.1, 6.1, 7.6], "log10_prefactor": 16.6}, {"step": "Al(s) → Al*", "times": "3", "reaction_energy_eV": {"rev-vdW-DF2": -0.08, "r²SCAN+rVV10": 0.0, "optB88-vdW": -0.17, "RPBE": -0.1}}, {"step": "Ni* → Ni(s)", "times": "2", "reaction_energy_eV": {"rev-vdW-DF2": 0.06, "r²SCAN+rVV10": -0.2, "optB88-vdW": 0.13, "RPBE": 0.2}}, {"step": "2/3 Ni(s) + Al* → 1/3 Ni2Al3(s)", "times": "3", "reaction_energy_eV": {"rev-vdW-DF2": -0.96, "r²SCAN+rVV10": -1.05, "optB88-vdW": -0.91, "RPBE": -0.89}}]}, {"dose": "Al(N(CH3)2)3", "sum": "3/2 [Al(N(CH3)2)3]2(g) → 3 Al(s) + 9 CH3NCH2(g) + 9/2 H2(g)", "steps": [{"step": "[Al(N(CH3)2)3]2(g) → 2 Al(N(CH3)2)3*", "times": "3/2", "rev-vdW-DF2": [-4.42, 0.0, 4.7, 4.6, 4.3], "r²SCAN+rVV10": [-4.55, 0.0, 4.7, 4.6, 4.5], "optB88-vdW": [-4.51, 0.0, 4.7, 4.6, 4.5], "RPBE": [-2.29, 0.0, -0.3, -1.7, -2.7]}, {"step": "Al(N(CH3)2)3* → Al(N(CH3)2)2* + N(CH3)2*", "times": "3", "rev-vdW-DF2": [-0.27, 0.89, 4.2, 5.8, 6.9], "r²SCAN+rVV10": [-0.32, 0.87, 4.5, 6.0, 7.1], "optB88-vdW": [-0.15, 0.94, 3.7, 5.4, 6.5], "RPBE": [-0.21, 0.92, 3.9, 5.5, 6.7], "bonds_at_the_saddle": "Al–N 2.92 Å", "log10_prefactor": 13.6}, {"step": "Al(N(CH3)2)2* → Al(N(CH3)2)* + N(CH3)2*", "times": "3", "rev-vdW-DF2": [-0.12, 0.71, 6.9, 8.1, 9.0], "r²SCAN+rVV10": [-0.09, 0.87, 5.2, 6.7, 7.8], "optB88-vdW": [-0.11, 0.68, 7.1, 8.3, 9.2], "RPBE": [-0.24, 0.73, 6.7, 8.0, 8.8], "bonds_at_the_saddle": "Al–N 2.97 Å", "log10_prefactor": 14.3}, {"step": "Al(N(CH3)2)* → Al* + N(CH3)2*", "times": "3", "rev-vdW-DF2": [-0.52, 0.74, 6.0, 7.3, 8.2], "r²SCAN+rVV10": [-0.48, 0.92, 4.0, 5.7, 6.9], "optB88-vdW": [-0.52, 0.71, 6.3, 7.5, 8.4], "RPBE": [-0.66, 0.69, 6.5, 7.7, 8.6], "bonds_at_the_saddle": "Al–N 2.94 Å", "log10_prefactor": 13.8}, {"step": "N(CH3)2* → CH3NCH2* + H*", "times": "9", "rev-vdW-DF2": [-0.18, 1.07, 3.3, 5.1, 6.4], "r²SCAN+rVV10": [-0.17, 1.13, 2.7, 4.6, 6.0], "optB88-vdW": [-0.26, 1.03, 3.8, 5.5, 6.7], "RPBE": [-0.09, 1.1, 3.1, 4.9, 6.2], "bonds_at_the_saddle": "C–H 2.08 Å", "log10_prefactor": 14.5}, {"step": "CH3NCH2* → CH3NCH2(g)", "times": "9", "rev-vdW-DF2": [2.53, 2.53, -8.2, -3.7, -0.5], "r²SCAN+rVV10": [2.68, 2.68, -9.8, -5.0, -1.6], "optB88-vdW": [2.59, 2.59, -9.0, -4.3, -1.0], "RPBE": [1.76, 1.76, -0.1, 3.0, 5.2], "log10_prefactor": 18.5}, {"step": "2 H* → H2*", "times": "9/2", "rev-vdW-DF2": [0.8, 1.05, 2.4, 4.2, 5.6], "r²SCAN+rVV10": [0.92, 1.19, 0.9, 3.0, 4.5], "optB88-vdW": [0.87, 1.13, 1.5, 3.5, 5.0], "RPBE": [0.73, 1.05, 2.3, 4.2, 5.6], "bonds_at_the_saddle": "H–H 0.92 Å", "log10_prefactor": 13.4}, {"step": "H2* → H2(g)", "times": "9/2", "rev-vdW-DF2": [0.05, 0.05, 11.5, 11.4, 11.3], "r²SCAN+rVV10": [0.05, 0.05, 11.5, 11.4, 11.3], "optB88-vdW": [0.06, 0.06, 11.3, 11.3, 11.2], "RPBE": [-0.01, 0.0, 12.1, 11.9, 11.8], "log10_prefactor": 11.8}, {"step": "Al* → Al(s)", "times": "3", "reaction_energy_eV": {"rev-vdW-DF2": 0.08, "r²SCAN+rVV10": 0.0, "optB88-vdW": 0.17, "RPBE": 0.1}}]}]}, "competing_reactions": {"fastest_steps_of_each_reactant_and_ligand": {"Ni(PF3)4*": [{"step": "Ni(PF3)4* → Ni(PF3)4(g)", "rev-vdW-DF2": [0.5, 0.5, 12.2, 12.9, 13.1], "r²SCAN+rVV10": [0.57, 0.57, 11.5, 12.3, 12.9], "optB88-vdW": [0.68, 0.68, 10.3, 11.4, 12.1], "RPBE": [-0.2, 0.0, 13.0, 13.1, 13.1], "log10_prefactor": 17.3}, {"step": "Ni(PF3)4* → Ni(PF3)3* + PF3*", "values": "as above"}], "Al(N(CH3)2)3*": [{"step": "Al(N(CH3)2)3* → Al(N(CH3)2)2* + N(CH3)2*", "values": "as above"}, {"step": "Al(N(CH3)2)3* → Al(N(CH3)2)3(g)", "rev-vdW-DF2": [3.16, 3.16, -13.7, -8.0, -4.0], "r²SCAN+rVV10": [3.33, 3.33, -15.5, -9.5, -5.3], "optB88-vdW": [3.27, 3.27, -14.9, -9.0, -4.9], "RPBE": [1.57, 1.57, 3.2, 5.9, 7.9], "log10_prefactor": 19.8}], "H2*": [{"step": "H2* → H2(g)", "values": "as above"}, {"step": "H2* → 2 H*", "rev-vdW-DF2": [-0.8, 0.24, 8.2, 8.4, 8.6], "r²SCAN+rVV10": [-0.92, 0.27, 7.9, 8.2, 8.4], "optB88-vdW": [-0.87, 0.26, 8.0, 8.3, 8.5], "RPBE": [-0.73, 0.32, 7.3, 7.7, 8.0], "bonds_at_the_saddle": "H–H 0.92 Å", "log10_prefactor": 10.6}], "PF3*": [{"step": "PF3* → PF2* + F*", "note": "Its lowest proposed path had no saddle. Any further barrier is the height of a pose on that path over the lowest one. In DFT further bonds parted beyond its top.", "rev-vdW-DF2": [0.0, 13.0, 13.1, 13.1], "r²SCAN+rVV10": [-0.87, 0.0, 13.0, 13.1, 13.1], "optB88-vdW": [-0.78, 0.0, 13.0, 13.1, 13.1], "RPBE": [-0.94, 0.0, 13.0, 13.1, 13.1], "log10_prefactor": 13.1}, {"step": "PF3* → PF3(g)", "values": "as above"}], "N(CH3)2*": [{"step": "N(CH3)2* → CH3NCH2* + H*", "values": "as above"}]}, "the_precursor_alone": {"about": "One dose and purge of the precursor on the clean face at 400 °C, in rev-vdW-DF2's simulation.", "gases_given_off_less_taken_up_per_nm2": {"Ni(PF3)4(g)": -0.068, "AlF(g)": 0.053}, "left_on_each_nm2": {"F*": 0.76, "Al*": 0.39, "P*": 0.27}, "one_of_its_routes": "4 Ni2Al3(s) + Ni(PF3)4(g) → 3 Ni3Al4(s) + 12 F* + 4 P*", "steps": [{"step": "Ni(PF3)4(g) → Ni(PF3)4*", "values": "as above"}, {"step": "Ni(PF3)4* → Ni(PF3)3* + PF3*", "values": "as above"}, {"step": "Ni(PF3)3* → Ni(PF3)2* + PF3*", "values": "as above"}, {"step": "Ni(PF3)2* → Ni(PF3)* + PF3*", "values": "as above"}, {"step": "Ni(PF3)* → Ni* + PF3*", "values": "as above"}, {"step": "PF3* → PF2* + F*", "times": "4", "values": "as above"}, {"step": "PF2* → PF* + F*", "times": "4", "note": "Its lowest proposed path had no saddle. Any further barrier is the height of a pose on that path over the lowest one. In DFT further bonds parted beyond its top.", "rev-vdW-DF2": [-2.06, 0.0, 13.0, 13.1, 13.1], "r²SCAN+rVV10": [-2.21, 0.0, 13.0, 13.1, 13.1], "optB88-vdW": [-2.06, 0.0, 13.0, 13.1, 13.1], "RPBE": [-2.09, 0.0, 13.0, 13.1, 13.1], "log10_prefactor": 13.1}, {"step": "PF* → F* + P*", "times": "4", "rev-vdW-DF2": [-2.32, 0.39, 8.6, 9.3, 9.8], "r²SCAN+rVV10": [-2.53, 0.47, 7.8, 8.7, 9.3], "optB88-vdW": [-2.42, 0.35, 9.0, 9.7, 10.1], "RPBE": [-2.19, 0.46, 7.9, 8.7, 9.3], "bonds_at_the_saddle": "F–P 1.80 Å", "log10_prefactor": 12.8}, {"step": "Ni* → Ni(s)", "values": "as above"}, {"step": "3 Ni2Al3(s) → 2 Ni3Al4(s) + Al*", "times": "3/2", "reaction_energy_eV": {"rev-vdW-DF2": 0.41, "r²SCAN+rVV10": 0.43, "optB88-vdW": 0.48, "RPBE": 0.31}}, {"step": "2/3 Ni(s) + Al* → 1/3 Ni2Al3(s)", "times": "3/2", "values": "as above"}]}, "by_thermodynamics": {"about": "Each reactant's most favourable overall reaction by itself or with the film, whatever its rate, among the calculated solids and this network's gases, by rev-vdW-DF2's free energy at 300 °C.", "Ni(PF3)4": {"reaction": "9 Ni2Al3(s) + Ni(PF3)4(g) → 4 AlF3(s) + 19 NiAl(s) + 4 AlP(s)", "electronic energy, and free energy at 200, 300 and 400 °C with each gas at 1 bar, in eV": {"rev-vdW-DF2": [-21.88, -20.61, -20.35, -20.09], "r²SCAN+rVV10": [-24.06, -22.79, -22.53, -22.26], "optB88-vdW": [-23.24, -21.97, -21.71, -21.44], "RPBE": [-17.87, -16.6, -16.34, -16.07]}, "agreement": "The functionals agree on the sign at 300 °C, where they differ by up to 6.19 eV, or 31% of its mean size."}, "Al(N(CH3)2)3": {"reaction": "4 Ni2Al3(s) + [Al(N(CH3)2)3]2(g) → 8 NiAl(s) + 6 AlN(s) + 3 C(s) + 9 CH4(g)", "electronic energy, and free energy at 200, 300 and 400 °C with each gas at 1 bar, in eV": {"rev-vdW-DF2": [-16.7, -22.25, -23.23, -24.19], "r²SCAN+rVV10": [-18.12, -23.66, -24.64, -25.6], "optB88-vdW": [-17.19, -22.74, -23.72, -24.68], "RPBE": [-16.14, -21.69, -22.67, -23.63]}, "agreement": "The functionals agree on the sign at 300 °C, where they differ by up to 1.97 eV, or 8% of its mean size."}, "H2": "none"}, "decomposition_in_the_gas": {"method": "Single points in Gaussian bases in our DFT code, on PBE0-D3(BJ) structures, for the single steps that a search with the learned potential OrbMol-v2 found likeliest. Saddles have transition-state theory's rates, and bonds that break without one a ceiling, from rejoining at every collision. The rates are for 10 Pa of the vapour in 100 Pa of N2, and are forward ones alone, so less is lost where the products rejoin. Surfaces, chains and routes of several steps aren't counted, and can be far faster. Against 5 measured rates of silanes' and aluminium alkyls' eliminations at high pressure, the rates were off by a mean factor of 18.1 in ωB97M-V, 19.8 in PBE0-D3(BJ) and 86.0 in r²SCAN-D4. As free-energy barriers, in ωB97M-V, 8 differences between them of over 0.2 eV (0.68 on average) were 29% off, and 100% had the right sign. So ωB97M-V missed our pass mark (tenfold, with differences under 50% off and 85% right in sign). No transition metal's rate was checked, nor the slowing at low pressure. These rates aren't in the simulation.", "Ni(PF3)4": {"fastest_at_400_°C": "Ni(PF3)4 → Ni(PF3)3 + PF3", "log10 of a ceiling on the calculated channels' forward rate per second at 200, 300 and 400 °C": {"ωB97M-V": [4.4, 6.3, 6.7], "PBE0-D3(BJ)": [3.4, 6.0, 6.6], "r²SCAN-D4": [0.8, 4.1, 6.1], "ωB97M(2)": [-0.8, 2.8, 5.3], "CCSD(T)": [2.4, 5.4, 6.5]}}, "Al(N(CH3)2)3": {"fastest_at_400_°C": "Al(N(CH3)2)3 → AlH(N(CH3)2)2 + CH3NCH2", "doubts": ["These are the rates of the route through single Al(N(CH3)2)3 alone, and neither the vapour's rate nor a ceiling on it: at 300 °C it's mostly oligomers, which may decompose far faster by themselves.", "Some of these results are doubtful; see the notes after them."], "log10 of the calculated channels' forward rate per second at 200, 300 and 400 °C": {"ωB97M-V": [-10.5, -5.0, -1.2], "PBE0-D3(BJ)": [-9.6, -4.3, -0.5], "r²SCAN-D4": [-8.3, -3.2, 0.4], "ωB97M(2)": [-10.5, -5.0, -1.2], "CCSD(T)": [-10.8, -5.3, -1.4]}, "notes_on_the_results": {"doubts": ["The splitting of Al2(N(CH3)2)6 isn't counted as decomposition. In ωB97M-V, under 0.1% of the formula units in 10 Pa are single Al(N(CH3)2)3 at 100 °C, and 16.8% at 400 °C. The total lacks their reactions with each other, and the oligomers' own channels."]}}, "H2": {"fastest_at_400_°C": "H2 → 2 H", "log10 of a ceiling on the calculated channels' forward rate per second at 200, 300 and 400 °C": {"ωB97M-V": [-39.8, -31.6, -25.8], "PBE0-D3(BJ)": [-38.0, -30.1, -24.5], "r²SCAN-D4": [-39.4, -31.3, -25.6], "ωB97M(2)": [-39.8, -31.6, -25.8], "CCSD(T)": [-40.2, -31.9, -26.1]}}}}, "simulated_growth": {"about": "Simulated every 25 °C. Growth is the metal's atoms a nm² in the last cycle, and counts from 0.15. It's unlimited, as in chemical vapour deposition, if it's over 30 or if a dose of the precursor by itself still deposits over a quarter as much after 200 to 1,900 s of it, on the shared steps, which lack any traps or routes that this cycle's add. That deposit may then still be changing, by tenfold or more. What one reactant deposits otherwise is named at about that share, and etching is a net loss of the metal. Such rates assume an endless supply of gas. Self-limited growth needn't be saturated, since the cycle may clear the residues that stop a reactant by itself. A window is where growth is self-limited, the metal's share of the deposit is within 9 at.% of the film's, the precursor doesn't go on depositing with its residues, and no foreign solid is named. One is named only if it's favoured at the end of every dose (in unlimited growth, of the precursor's), among the elements and the incomplete set of compounds, nearly all binary, that were calculated. The face also has to hold over one atom a nm² of each of its foreign elements, even if only in whole ligands, so a solid may be favoured within a window too. Of several, the one that gains most for each of its atoms is named, though another may be more stable. All four functionals put every checked deposition from a halide, a carbonyl or RuO4 too far uphill, by about half of its enthalpy's mean size, so a lack of growth, or etching, may be false even where they agree.", "rev-vdW-DF2": {"outcomes": {"50 to 100 °C": "no growth of Ni2Al3, with solid AlN favoured", "125 to 325 °C": "no growth of Ni2Al3, with solid C favoured", "350 to 375 °C": "the cycles deposit an excess of the co-reactant's metal, with solid C favoured", "400 to 500 °C": "the cycles deposit an excess of the co-reactant's metal, with solid C favoured; the co-reactant by itself, from the clean face, goes on depositing its own metal", "525 to 550 °C": "the cycles deposit an excess of the co-reactant's metal, with solid AlN favoured", "575 °C": "no growth of Ni2Al3, with solid AlN favoured", "600 °C": "the cycles deposit an excess of the co-reactant's metal, with solid AlN favoured", "625 to 650 °C": "the cycles deposit an excess of the co-reactant's metal, with solid AlN favoured; the co-reactant by itself, from the clean face, goes on depositing its own metal"}, "°C": [100, 150, 200, 250, 300, 350, 400], "Ni in a cycle": [0, 0, 0, 0, 0, 0, 0], "Al in a cycle": [0, 0, 0, 0, 0.059, 1.2, 7.5], "Ni from the precursor alone": [0, 0, 0, 0, 0, 0, 0], "atoms from Al(N(CH3)2)3 alone, in one dose after a long exposure of the clean face": [0, 0, 0, 0, 0, 0.02, 0.4], "still_changing_in_the_last_cycle": "275 to 300, 550 to 575 and 650 °C", "at_325_°C_where_the_cycles_give_no_growth": {"left_on_each_nm2": {"Al*": 12, "CH*": 4.0, "Al(N(CH3)2)3*": 1.1, "N*": 0.74}}}, "r²SCAN+rVV10": {"outcomes": {"50 to 125 °C": "no growth of Ni2Al3, with solid AlN favoured", "150 to 300 °C": "no growth of Ni2Al3, with solid C favoured", "325 °C": "no growth of Ni2Al3, with solid AlN favoured", "350 to 375 °C": "no growth of Ni2Al3, with solid C favoured", "400 to 425 °C": "the cycles deposit an excess of the co-reactant's metal, with solid C favoured", "450 to 575 °C": "the cycles deposit an excess of the co-reactant's metal, with solid AlN favoured; the co-reactant by itself, from the clean face, goes on depositing its own metal", "600 °C": "the cycles deposit an excess of the co-reactant's metal, with solid AlN favoured", "625 to 650 °C": "no growth of Ni2Al3, with solid AlN favoured"}, "°C": [100, 150, 200, 250, 300, 350, 400], "Ni in a cycle": [0, 0, 0, 0, 0, 0, 0], "Al in a cycle": [0, 0, 0, 0, 0, 0.2, 1.7], "Ni from the precursor alone": [0, 0, 0, 0, 0, 0, 0], "still_changing_in_the_last_cycle": "325 and 625 °C", "at_375_°C_where_the_cycles_give_no_growth": {"left_on_each_nm2": {"Al*": 6.4, "CH*": 4.1, "N*": 2.2, "Al(N(CH3)2)3*": 0.35}, "most_limiting_step": "Ni(PF3)4* → Ni(PF3)3* + PF3*, in the dose and purge of Ni(PF3)4. Its barrier on the bare face is 0.97 eV. Made ten times faster both ways, it raises the growth a few cycles later from 4.9e-07 to 4.9e-06, the most of 46 tried that pile up no residue. Over the last 20 of 200 more cycles the mean growth is 4.9e-06 with that haste, and 4.9e-07 without."}}, "optB88-vdW": {"outcomes": {"50 to 125 °C": "no growth of Ni2Al3, with solid AlN favoured", "150 to 350 °C": "no growth of Ni2Al3, with solid C favoured", "375 to 425 °C": "the cycles deposit an excess of the co-reactant's metal, with solid C favoured", "450 to 475 °C": "the cycles deposit an excess of the co-reactant's metal, with solid C favoured; the co-reactant by itself, from the clean face, goes on depositing its own metal", "500 °C": "the cycles deposit an excess of the co-reactant's metal, with solid AlN favoured; the co-reactant by itself, from the clean face, goes on depositing its own metal", "525 to 550 °C": "the cycles deposit an excess of the co-reactant's metal, with solid AlN favoured", "575 to 650 °C": "no growth of Ni2Al3, with solid AlN favoured"}, "°C": [100, 150, 200, 250, 300, 350, 400], "Ni in a cycle": [0, 0, 0, 0, 0, 0, 0], "Al in a cycle": [0, 0, 0, 0, 0, 0.3, 3.5], "Ni from the precursor alone": [0, 0, 0, 0, 0, 0, -0.016], "still_changing_in_the_last_cycle": "325 and 525 to 650 °C", "at_350_°C_where_the_cycles_give_no_growth": {"left_on_each_nm2": {"Al*": 9.1, "CH*": 3.2, "Al(N(CH3)2)3*": 1.1, "P*": 0.79}, "most_limiting_step": "The face is still slowly filling with P, of which the doses remove less than they bring."}}, "RPBE": {"outcomes": {"50 °C": "no growth of Ni2Al3", "75 to 100 °C": "no growth of Ni2Al3, with solid AlN favoured", "125 to 425 °C": "no growth of Ni2Al3, with solid C favoured", "450 to 475 °C": "the cycles deposit an excess of the co-reactant's metal, with solid C favoured; the co-reactant by itself, from the clean face, goes on depositing its own metal", "500 to 525 °C": "the cycles deposit an excess of the co-reactant's metal, with solid AlN favoured; the co-reactant by itself, from the clean face, goes on depositing its own metal", "550 to 650 °C": "no growth of Ni2Al3, with solid AlN favoured"}, "°C": [100, 150, 200, 250, 300, 350, 400], "Ni in a cycle": [0, 0, 0, 0, 0, 0, 0], "Al in a cycle": [0, 0, 0, 0, 0, 0.0061, 0.18], "Ni from the precursor alone": [0, 0, 0, 0, 0, 0, 0], "still_changing_in_the_last_cycle": "75, 325 and 475 to 575 °C", "at_400_°C_where_the_cycles_give_no_growth": {"left_on_each_nm2": {"Al*": 11, "CH*": 4.1, "N*": 0.69, "C*": 0.092}}}, "rev-vdW-DF2, if every adsorbate crowds every other": {"50 to 225 °C": "no growth of Ni2Al3, with solid AlN favoured", "250 to 375 °C": "no growth of Ni2Al3, with solid C favoured", "400 °C": "the cycles deposit an excess of the co-reactant's metal, with solid C favoured", "425 to 500 °C": "the cycles deposit an excess of the co-reactant's metal, with solid C favoured; the co-reactant by itself, from the clean face, goes on depositing its own metal", "525 to 650 °C": "the cycles deposit an excess of the co-reactant's metal, with solid AlN favoured; the co-reactant by itself, from the clean face, goes on depositing its own metal"}}, "one_simulated_cycle": {"about": "Cycle 100 of rev-vdW-DF2's simulation at 400 °C, on each nm². Only the largest amounts are given.", "doses": [{"dose": "Ni(PF3)4", "gases_given_off_less_taken_up": {"H2(g)": 0.048}, "left_after_its_purge": {"Al*": 12, "CH*": 3.6, "N*": 0.75, "C*": 0.32, "P*": 0.28}, "change_in_solids": {}}, {"dose": "Al(N(CH3)2)3", "gases_given_off_less_taken_up": {"CH3NCH2(g)": 120, "AlH(N(CH3)2)2(g)": 97, "[Al(N(CH3)2)3]2(g)": -42, "Al(N(CH3)2)3(g)": -21, "H2(g)": 12, "HCN(g)": 0.56, "HN(CH3)2(g)": 0.0081}, "left_after_its_purge": {"Al*": 12, "CH*": 3.5, "C*": 1.0, "N*": 0.75, "Al(N(CH3)2)3*": 0.54, "P*": 0.28}, "change_in_solids": {"Al(s)": 6.8}}, {"dose": "H2", "gases_given_off_less_taken_up": {"H2(g)": -1.7, "HN(CH3)2(g)": 1.6, "CH3(g)": 0.47, "CH3NCH2(g)": 0.13, "CH4(g)": 0.056, "C2H2(g)": 0.018, "AlH(N(CH3)2)2(g)": 0.013}, "left_after_its_purge": {"Al*": 12, "CH*": 3.7, "N*": 0.75, "P*": 0.28, "C*": 0.22}, "change_in_solids": {"Al(s)": 0.66}}]}, "simulated_window_up_to_400_°C": {"rev-vdW-DF2": "none", "r²SCAN+rVV10": "none", "optB88-vdW": "none", "RPBE": "none", "agreement": "No functional has one.", "rev-vdW-DF2, if every adsorbate crowds every other": "none"}}